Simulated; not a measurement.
{"formula": "Ag3ReCl2F6", "space_group": "C2/m", "property": "orbital make-up of the electronic states", "method": {"name": "r²SCAN, with Löwdin's projections of the states", "program": "our DFT code", "known_error": "In our tests on 61 crystals, our DFT code and VASP agreed within 0.05 eV on a centre and 1 point on a share nine times in ten, but another choice of orbitals often changes a share by 10 to 60% of itself, and typically moves a centre by 0.1 eV, or by 0.3 for an early metal's d and 0.7 for a metal's p."}, "notes": ["Our DFT code projects the states on free atoms' orbitals, made orthogonal by Löwdin's method, and our own script averages over energy, so counts and shares are approximate.", "A shell's centre is the mean energy of the middle 80% of its filled states, over all its element's atoms, and its marks are the means around their 10% and 90% points. Its count includes its share of the bonds, so a formally empty shell has one too.", "What a shell has below the lowest energy that is counted, as in the 2s bands of N, O and F, is left out, so its count can be short.", "Energies are from the valence-band top, and states are counted down to −12 eV. A shell may have gaps between its marks, so its centre is a mean and needn't be a level. Weight in a distant band can pull a mark far out, and the centre too.", "The shares of the highest filled and the lowest empty state are means over any states that are degenerate with them. Those within 0.3 eV can differ, since a flatter band nearby can outweigh that state.", "The rest of the states lies in shells that aren't named, such as most elements' outer s, or in no orbital, as between the atoms. Most metals' empty p shells aren't projected on, so their neighbours' counts and shares take in part of that weight.", "These states are calculated without spin–orbit coupling, which would split Re 5d.", "The remaining notes are on the crystal's structure and ground state.", "The magnetic orders were compared without spin–orbit coupling, which is strong on Re, and can change which is lowest.", "r²SCAN can choose the wrong magnetic order, or give one to a crystal that really has none."], "caution": "The crystal's structure or ground state is in some doubt; see the notes after the results.", "values": {"filled_shells": {"Ag 4d": {"electrons_per_atom": 9.9, "centre_eV": -2.18, "lower_mark_eV": -3.8, "upper_mark_eV": -1.2}, "Re 5d": {"electrons_per_atom": 4.0, "centre_eV": -5.06, "lower_mark_eV": -7.9, "upper_mark_eV": -0.2}, "Cl 3p": {"electrons_per_atom": 5.6, "centre_eV": -3.3, "lower_mark_eV": -5.0, "upper_mark_eV": -1.0}, "F 2p": {"electrons_per_atom": 5.5, "centre_eV": -5.5, "lower_mark_eV": -7.5, "upper_mark_eV": -4.0}}, "shares_within_0.3_eV_of_the_valence_band_top_percent": {"Re 5d": 54, "F 2p": 31, "Ag 4d": 8, "Cl 3p": 5, "the rest": 2}, "shares_within_0.3_eV_of_the_conduction_band_bottom_percent": {"Re 5d": 60, "F 2p": 30, "Ag 4d": 5, "Cl 3p": 3, "the rest": 3}, "shares_of_the_highest_filled_state_percent": {"Re 5d": 43, "F 2p": 29, "Ag 4d": 17, "Cl 3p": 11, "the rest": 1}, "shares_of_the_lowest_empty_state_percent": {"Re 5d": 64, "F 2p": 30, "Ag 4d": 1, "Cl 3p": 1, "the rest": 4}}, "structure": {"cell": {"a": 13.47, "b": 7, "c": 4.514, "beta": 91.01}, "sites": [["Ag", "2a", 0, 0, 0], ["Ag", "4f", 0.25, 0.25, 0.5], ["Re", "2d", 0, 0.5, 0.5], ["Cl", "4i", 0.1789, 0, 0.1715], ["F", "4i", 0.3821, 0, 0.726], ["F", "8j", 0.0626, 0.3069, 0.7313]], "relaxed_in": "r²SCAN", "starting_structure": "a calculated one from the Alexandria database"}, "ground_state": {"method": "r²SCAN", "program": "our DFT code", "energy_above_hull_meV_per_atom": 5, "magnetic_order": "antiferromagnetic"}, "notes_on_the_results": {"notes": ["The remaining notes are on the crystal's structure and ground state.", "Without a U, the gap in r²SCAN of a compound with moments on an open d shell can be several times too narrow."]}, "run_times": {"this_property": ["Our DFT code, r²SCAN single point with density of states (24 atoms, 100 k-points, 486-point k-mesh for the density of states, spin-polarised): 2.0 min on 16 vCPUs (Intel Xeon)."]}}